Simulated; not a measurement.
{"material": "amorphous Nb₂O₅ on AlGaAs₂", "family": "amorphous insulators on silicon, germanium and other cubic channels", "design": {"channel": "AlGaAs2", "host": "Nb", "guest": null, "share": 0.4, "nitrogen": 0}, "what": "one periodic stack of amorphous Nb₂O₅ and AlGaAs₂(001), with two interfaces", "formula": "Al24Ga24Nb36As40O102", "method": "A stack is periodic, with two abrupt interfaces on AlGaAs₂(001), and has no native oxide, interlayer, hydrogen or fixed charge. Both of the channel's faces end in Al and Ga. The insulator has just enough extra anions to take the electrons of the faces' cut bonds. The channel is an unstrained, ordered cell of eight atoms, and not a random alloy. The insulator was melted and quenched between the faces by the learned potential PET-MAD, with every mass set to 25 u, under restraints that keep the channel whole, its back bonds free of anions, the anions apart and the film unpolarised. Then r²SCAN relaxed it for up to about eight steps at one k-point, with the channel's inner planes held, and lined up the two sides by the potentials at their atoms. The insulator's edges are medians over 6 cells of the glass alone, which PET-MAD quenched and r²SCAN relaxed. They are from PBE0 with 1/ε∞ of exact exchange, in one snapshot of PET-MAD's zero-point and 300 K vibrations. The channel's edges are HSE06's at r²SCAN's lattice, with the valence edge raised as spin–orbit coupling raises r²SCAN's. The code is our DFT code, but for the channel's lattice and spin–orbit shift and the glass's ε∞, which are VASP's.", "check_against_measurements": {"summary": "This method failed its check, against internal photoemission from one group on 12 channels and photoemission from seven groups on silicon. Between channels, a change in the insulator's conduction edge over the channel's valence edge was 0.68 eV off (root mean square), where 0.5 was allowed and predicting no change gives 0.70. A change of insulator was 0.69 eV off for electrons, against 0.64, and 0.87 for holes, against 0.92. Without silica, both were about twice as far off as predicting no change. Against internal photoemission, the conduction edges of insulators other than silica lay 0.5 eV too low on silicon, on average, and 0.5 eV too high on germanium. Barriers for holes were 0.7 eV too high on average, and Al₂O₃'s and HfO₂'s on silicon 0.9 to 2.3 eV too high. Nine of the alloy channels weren't compared, SiGe among them. The channel's gap, which the barrier for electrons subtracts, is unchecked, as are the density, the permittivity and the bonds.", "properties": {}}, "caveats": ["The potential feels no long-range field, and it sets where the ions near the interface end up, and so the interface's dipole. Melting eight pairs again in r²SCAN moved their mean barriers by up to 0.7 eV, and the standard errors leave that out.", "A stack has a gap if r²SCAN gives it over 0.3 eV at its one k-point. The others are averaged in, and the mean is unsound if they are the majority.", "By our own rule, a cell is partly crystallised if its cations' strongest Bragg peak is over half a perfect crystal's. Glassy ones have 0.15 to 0.4 of it, and some lie between.", "The hybrid's gaps of these glasses can miss those of real films by about 2 eV either way. Silica's is 9.9 eV against a measured 8.9 (Afanas'ev and Stesmans, 2000)."], "this_stack": {"electron_barrier_ev": -0.802, "hole_barrier_ev": 4.334, "r2scan_gap_at_one_k_point_ev": 0.137}, "mean_of_all_stacks": {"electron_barrier_ev": -0.38, "hole_barrier_ev": 3.913, "percent_with_a_gap": 60.0}, "partly_crystallised": false, "strongest_bragg_peak_of_the_cations": 0.208, "mean_atom_of_the_channel_faces": {"bonds_to_insulator_anions": 2.125, "bonds_to_insulator_cations": 0.125, "bonds_along_the_face": 0.0, "share_with_under_four_bonds": 0.0}, "largest_force_left_ev_angstrom": 0.36, "quench_ps": 13.8, "structure_from_learned_potential": {"lattice_angstrom": [[11.347, 0.0, 0.0], [0.0, 11.347, 0.0], [0.0, 0.0, 37.577]], "sites_fractional": [["Al", 0.9497, 0.9715, 0.3845], ["Ga", 0.2621, 0.263, 0.3749], ["Al", 0.0504, 0.5052, 0.3964], ["Ga", 0.2411, 0.7424, 0.3721], ["Al", 0.536, 0.021, 0.3831], ["Ga", 0.7168, 0.2413, 0.3758], ["Al", 0.4821, 0.4727, 0.3776], ["Ga", 0.7758, 0.7514, 0.3682], ["As", 0.1121, 0.3749, 0.3432], ["As", 0.3832, 0.1191, 0.3426], ["As", 0.1159, 0.8861, 0.3434], ["As", 0.3809, 0.6226, 0.3385], ["As", 0.6177, 0.3789, 0.3365], ["As", 0.8708, 0.1259, 0.3435], ["As", 0.6226, 0.8746, 0.3407], ["As", 0.9001, 0.6118, 0.3385], ["Al", 0.9956, 0.2477, 0.3039], ["Ga", 0.2502, 0.0015, 0.3042], ["Al", 0.0031, 0.7515, 0.3024], ["Ga", 0.2448, 0.4969, 0.3034], ["Al", 0.4959, 0.2463, 0.3016], ["Ga", 0.7488, 0.0007, 0.3035], ["Al", 0.5019, 0.7526, 0.3019], ["Ga", 0.7572, 0.5073, 0.3024], ["As", 0.1246, 0.125, 0.2642], ["As", 0.3754, 0.375, 0.2642], ["As", 0.1246, 0.625, 0.2642], ["As", 0.3754, 0.875, 0.2642], ["As", 0.6246, 0.125, 0.2642], ["As", 0.8754, 0.375, 0.2642], ["As", 0.6246, 0.625, 0.2642], ["As", 0.8754, 0.875, 0.2642], ["Al", 0.0, 0.0, 0.2265], ["Ga", 0.25, 0.25, 0.2265], ["Al", 0.0, 0.5, 0.2265], ["Ga", 0.25, 0.75, 0.2265], ["Al", 0.5, 0.0, 0.2265], ["Ga", 0.75, 0.25, 0.2265], ["Al", 0.5, 0.5, 0.2265], ["Ga", 0.75, 0.75, 0.2265], ["As", 0.1246, 0.375, 0.1887], ["As", 0.3754, 0.125, 0.1887], ["As", 0.1246, 0.875, 0.1887], ["As", 0.3754, 0.625, 0.1887], ["As", 0.6246, 0.375, 0.1887], ["As", 0.8754, 0.125, 0.1887], ["As", 0.6246, 0.875, 0.1887], ["As", 0.8754, 0.625, 0.1887], ["Al", 0.0, 0.25, 0.151], ["Ga", 0.25, 0.0, 0.151], ["Al", 0.0, 0.75, 0.151], ["Ga", 0.25, 0.5, 0.151], ["Al", 0.5, 0.25, 0.151], ["Ga", 0.75, 0.0, 0.151], ["Al", 0.5, 0.75, 0.151], ["Ga", 0.75, 0.5, 0.151], ["As", 0.1246, 0.125, 0.1132], ["As", 0.3754, 0.375, 0.1132], ["As", 0.1246, 0.625, 0.1132], ["As", 0.3754, 0.875, 0.1132], ["As", 0.6246, 0.125, 0.1132], ["As", 0.8754, 0.375, 0.1132], ["As", 0.6246, 0.625, 0.1132], ["As", 0.8754, 0.875, 0.1132], ["Al", 0.9984, 0.0025, 0.0739], ["Ga", 0.2457, 0.2526, 0.0747], ["Al", 0.0073, 0.4959, 0.0756], ["Ga", 0.2445, 0.7555, 0.0747], ["Al", 0.4989, 0.002, 0.0748], ["Ga", 0.7531, 0.2408, 0.0733], ["Al", 0.5049, 0.4968, 0.0771], ["Ga", 0.7518, 0.7472, 0.0753], ["As", 0.1184, 0.3692, 0.035], ["As", 0.3729, 0.1301, 0.0374], ["As", 0.124, 0.8822, 0.0351], ["As", 0.3772, 0.6227, 0.043], ["As", 0.6242, 0.3736, 0.0377], ["As", 0.8806, 0.1235, 0.0333], ["As", 0.6241, 0.873, 0.0393], ["As", 0.8903, 0.6272, 0.0391], ["Al", 0.006, 0.2449, 0.9869], ["Ga", 0.2225, 0.0394, 0.9988], ["Al", 0.9802, 0.7754, 0.9973], ["Ga", 0.2699, 0.4856, 0.0067], ["Al", 0.4719, 0.2754, 0.0002], ["Ga", 0.7719, 0.9687, 0.0016], ["Al", 0.4971, 0.744, 0.0048], ["Ga", 0.7903, 0.471, 0.0084], ["O", 0.985, 0.69, 0.8164], ["O", 0.5582, 0.6321, 0.6609], ["Nb", 0.2441, 0.1208, 0.9081], ["O", 0.1083, 0.075, 0.8952], ["O", 0.278, 0.9587, 0.6591], ["Nb", 0.5405, 0.2558, 0.6537], ["O", 0.163, 0.0801, 0.4943], ["O", 0.6923, 0.9642, 0.8804], ["O", 0.8601, 0.8568, 0.3938], ["O", 0.178, 0.7869, 0.615], ["Nb", 0.2859, 0.5319, 0.4226], ["Nb", 0.9365, 0.7995, 0.8581], ["Nb", 0.8007, 0.2048, 0.6517], ["O", 0.817, 0.8981, 0.7054], ["O", 0.2929, 0.0182, 0.9522], ["Nb", 0.3796, 0.8702, 0.9343], ["O", 0.4654, 0.5561, 0.9213], ["O", 0.7016, 0.6255, 0.3946], ["O", 0.6645, 0.6822, 0.7237], ["Nb", 0.5136, 0.7863, 0.6623], ["O", 0.7, 0.6978, 0.9124], ["Nb", 0.5857, 0.2416, 0.9199], ["O", 0.7568, 0.2206, 0.9262], ["Nb", 0.6787, 0.842, 0.7306], ["Nb", 0.8912, 0.4157, 0.7244], ["Nb", 0.0756, 0.3821, 0.9032], ["O", 0.0677, 0.7272, 0.9621], ["O", 0.2912, 0.1905, 0.5448], ["O", 0.1554, 0.4374, 0.4276], ["O", 0.2368, 0.9366, 0.4357], ["O", 0.4994, 0.5105, 0.5148], ["O", 0.0546, 0.7057, 0.885], ["O", 0.6974, 0.2906, 0.6252], ["Nb", 0.9937, 0.9386, 0.7228], ["O", 0.4237, 0.8285, 0.6225], ["O", 0.6473, 0.1429, 0.6709], ["O", 0.5742, 0.0796, 0.8235], ["O", 0.9266, 0.5301, 0.4234], ["Nb", 0.7641, 0.5141, 0.4245], ["O", 0.2164, 0.2923, 0.921], ["O", 0.0365, 0.5119, 0.9317], ["O", 0.5358, 0.1273, 0.8894], ["O", 0.623, 0.1337, 0.3959], ["Nb", 0.046, 0.6482, 0.7735], ["O", 0.5621, 0.3943, 0.6792], ["O", 0.0593, 0.548, 0.6279], ["O", 0.2082, 0.6799, 0.7598], ["O", 0.4014, 0.1837, 0.6709], ["Nb", 0.2441, 0.0956, 0.7728], ["O", 0.995, 0.2812, 0.9382], ["O", 0.2484, 0.5494, 0.9614], ["O", 0.3288, 0.7341, 0.4178], ["O", 0.3949, 0.8318, 0.9828], ["O", 0.0199, 0.4247, 0.6896], ["Nb", 0.2742, 0.0207, 0.5312], ["Nb", 0.3427, 0.4469, 0.9283], ["O", 0.9934, 0.1903, 0.8149], ["Nb", 0.6569, 0.9285, 0.8294], ["O", 0.6792, 0.5476, 0.4665], ["Nb", 0.3028, 0.2371, 0.5922], ["O", 0.1066, 0.4948, 0.7897], ["O", 0.5432, 0.2027, 0.9655], ["O", 0.7958, 0.0396, 0.8192], ["Nb", 0.8394, 0.8791, 0.6505], ["O", 0.1809, 0.9388, 0.5626], ["O", 0.1666, 0.2548, 0.6684], ["O", 0.0094, 0.0404, 0.4225], ["O", 0.4428, 0.328, 0.9107], ["O", 0.014, 0.8041, 0.7489], ["O", 0.0933, 0.3633, 0.8513], ["O", 0.4566, 0.2685, 0.6073], ["O", 0.3535, 0.9312, 0.4967], ["O", 0.2805, 0.7489, 0.919], ["O", 0.116, 0.1411, 0.9816], ["O", 0.9952, 0.8475, 0.675], ["O", 0.4879, 0.746, 0.4741], ["O", 0.142, 0.6689, 0.6834], ["O", 0.387, 0.9956, 0.5732], ["O", 0.7836, 0.803, 0.8382], ["Nb", 0.1526, 0.071, 0.4437], ["O", 0.3058, 0.0961, 0.7277], ["O", 0.3517, 0.9748, 0.8915], ["Nb", 0.7172, 0.8799, 0.9203], ["O", 0.6814, 0.8347, 0.6482], ["O", 0.9492, 0.2865, 0.63], ["O", 0.7416, 0.3608, 0.4104], ["O", 0.7964, 0.5252, 0.6733], ["O", 0.2005, 0.3553, 0.6051], ["O", 0.1561, 0.621, 0.3944], ["O", 0.3444, 0.0293, 0.8048], ["Nb", 0.2452, 0.1106, 0.6783], ["O", 0.2106, 0.2554, 0.7848], ["Nb", 0.2872, 0.9272, 0.6081], ["O", 0.2225, 0.5011, 0.8964], ["Nb", 0.3875, 0.8534, 0.4491], ["O", 0.8492, 0.0395, 0.6388], ["O", 0.7718, 0.5154, 0.9598], ["O", 0.5367, 0.8506, 0.9248], ["O", 0.6595, 0.879, 0.7777], ["O", 0.582, 0.6473, 0.9789], ["O", 0.9382, 0.5705, 0.7436], ["Nb", 0.0633, 0.7088, 0.6402], ["O", 0.3498, 0.3964, 0.39], ["O", 0.8574, 0.8468, 0.983], ["O", 0.7267, 0.4466, 0.7346], ["O", 0.656, 0.4104, 0.9164], ["O", 0.7092, 0.9913, 0.9553], ["O", 0.2398, 0.1071, 0.6167], ["O", 0.8968, 0.0329, 0.7529], ["Nb", 0.6602, 0.5291, 0.6945], ["Nb", 0.5095, 0.5772, 0.4742], ["Nb", 0.2743, 0.6499, 0.7137], ["Nb", 0.4355, 0.0515, 0.8505], ["O", 0.3296, 0.509, 0.7114], ["O", 0.2227, 0.1888, 0.4183], ["O", 0.48, 0.9435, 0.4208], ["O", 0.5066, 0.886, 0.8442], ["O", 0.8778, 0.8514, 0.9026], ["O", 0.3242, 0.5565, 0.4686], ["O", 0.5584, 0.8973, 0.7036], ["O", 0.3898, 0.7547, 0.6959], ["O", 0.8404, 0.2735, 0.6945], ["O", 0.3793, 0.3828, 0.9804], ["Nb", 0.0726, 0.3765, 0.6446], ["O", 0.3172, 0.167, 0.8629], ["O", 0.1084, 0.0074, 0.7708], ["O", 0.4824, 0.5262, 0.4217], ["O", 0.9025, 0.3974, 0.8904], ["O", 0.0973, 0.0441, 0.6997], ["O", 0.0059, 0.9281, 0.8355], ["O", 0.9563, 0.3406, 0.7633], ["Nb", 0.1382, 0.6518, 0.9251], ["Nb", 0.6288, 0.5793, 0.9363], ["Nb", 0.9431, 0.0447, 0.8025], ["O", 0.912, 0.7681, 0.62], ["Nb", 0.8306, 0.3653, 0.9335], ["Nb", 0.0799, 0.3394, 0.8026], ["O", 0.8777, 0.348, 0.9863]]}, "structure_after_r2scan": {"lattice_angstrom": [[11.347, 0.0, 0.0], [0.0, 11.347, 0.0], [0.0, 0.0, 37.577]], "sites_fractional": [["Al", 0.9524, 0.971, 0.3833], ["Ga", 0.2654, 0.2656, 0.3733], ["Al", 0.0504, 0.5086, 0.3961], ["Ga", 0.2424, 0.7423, 0.3714], ["Al", 0.5393, 0.0223, 0.3815], ["Ga", 0.7188, 0.243, 0.3755], ["Al", 0.4843, 0.4752, 0.3774], ["Ga", 0.7777, 0.7516, 0.3686], ["As", 0.1129, 0.3755, 0.3432], ["As", 0.3847, 0.1199, 0.3422], ["As", 0.1182, 0.8863, 0.3431], ["As", 0.3813, 0.623, 0.3382], ["As", 0.6195, 0.3799, 0.3364], ["As", 0.8717, 0.1269, 0.3434], ["As", 0.6255, 0.8737, 0.3406], ["As", 0.9025, 0.6119, 0.3391], ["Al", 0.9963, 0.2479, 0.3037], ["Ga", 0.2516, 0.0023, 0.3036], ["Al", 0.0039, 0.7514, 0.3022], ["Ga", 0.2449, 0.4967, 0.3031], ["Al", 0.4975, 0.2477, 0.3014], ["Ga", 0.75, 0.0015, 0.3032], ["Al", 0.5032, 0.7533, 0.3017], ["Ga", 0.7585, 0.5076, 0.3025], ["As", 0.1246, 0.125, 0.2642], ["As", 0.3754, 0.375, 0.2642], ["As", 0.1246, 0.625, 0.2642], ["As", 0.3754, 0.875, 0.2642], ["As", 0.6246, 0.125, 0.2642], ["As", 0.8754, 0.375, 0.2642], ["As", 0.6246, 0.625, 0.2642], ["As", 0.8754, 0.875, 0.2642], ["Al", 0.0, 0.0, 0.2265], ["Ga", 0.25, 0.25, 0.2265], ["Al", 0.0, 0.5, 0.2265], ["Ga", 0.25, 0.75, 0.2265], ["Al", 0.5, 0.0, 0.2265], ["Ga", 0.75, 0.25, 0.2265], ["Al", 0.5, 0.5, 0.2265], ["Ga", 0.75, 0.75, 0.2265], ["As", 0.1246, 0.375, 0.1887], ["As", 0.3754, 0.125, 0.1887], ["As", 0.1246, 0.875, 0.1887], ["As", 0.3754, 0.625, 0.1887], ["As", 0.6246, 0.375, 0.1887], ["As", 0.8754, 0.125, 0.1887], ["As", 0.6246, 0.875, 0.1887], ["As", 0.8754, 0.625, 0.1887], ["Al", 0.0, 0.25, 0.151], ["Ga", 0.25, 0.0, 0.151], ["Al", 0.0, 0.75, 0.151], ["Ga", 0.25, 0.5, 0.151], ["Al", 0.5, 0.25, 0.151], ["Ga", 0.75, 0.0, 0.151], ["Al", 0.5, 0.75, 0.151], ["Ga", 0.75, 0.5, 0.151], ["As", 0.1246, 0.125, 0.1132], ["As", 0.3754, 0.375, 0.1132], ["As", 0.1246, 0.625, 0.1132], ["As", 0.3754, 0.875, 0.1132], ["As", 0.6246, 0.125, 0.1132], ["As", 0.8754, 0.375, 0.1132], ["As", 0.6246, 0.625, 0.1132], ["As", 0.8754, 0.875, 0.1132], ["Al", 0.9966, 0.0026, 0.0738], ["Ga", 0.2448, 0.2535, 0.0757], ["Al", 0.0053, 0.4959, 0.0753], ["Ga", 0.2463, 0.7546, 0.076], ["Al", 0.4987, 0.0017, 0.0751], ["Ga", 0.7537, 0.2424, 0.073], ["Al", 0.5039, 0.4975, 0.077], ["Ga", 0.751, 0.748, 0.0755], ["As", 0.1157, 0.3655, 0.0341], ["As", 0.3716, 0.1324, 0.0379], ["As", 0.1246, 0.8802, 0.0359], ["As", 0.3744, 0.6224, 0.0424], ["As", 0.6228, 0.3742, 0.0368], ["As", 0.8791, 0.122, 0.031], ["As", 0.623, 0.8736, 0.0383], ["As", 0.8885, 0.6276, 0.0382], ["Al", 0.0061, 0.2433, 0.9857], ["Ga", 0.2209, 0.0373, 0.0017], ["Al", 0.9819, 0.7751, 0.998], ["Ga", 0.2633, 0.4878, 0.0066], ["Al", 0.4676, 0.279, 0.0006], ["Ga", 0.7672, 0.9664, 0.999], ["Al", 0.4988, 0.74, 0.005], ["Ga", 0.7873, 0.4731, 0.0074], ["O", 0.0328, 0.7445, 0.8098], ["O", 0.5798, 0.665, 0.6611], ["Nb", 0.2098, 0.1172, 0.9203], ["O", 0.0814, 0.0664, 0.9036], ["O", 0.2871, 0.9853, 0.658], ["Nb", 0.5544, 0.2804, 0.6543], ["O", 0.1708, 0.0917, 0.4941], ["O", 0.6812, 0.9633, 0.8715], ["O", 0.8621, 0.8578, 0.3939], ["O", 0.2066, 0.8047, 0.6114], ["Nb", 0.2874, 0.5318, 0.4218], ["Nb", 0.9355, 0.8103, 0.8574], ["Nb", 0.8161, 0.2327, 0.6484], ["O", 0.8414, 0.93, 0.696], ["O", 0.2859, 0.0024, 0.9555], ["Nb", 0.3686, 0.8627, 0.9324], ["O", 0.4567, 0.5537, 0.9217], ["O", 0.7038, 0.6255, 0.3952], ["O", 0.7052, 0.7211, 0.7217], ["Nb", 0.5423, 0.823, 0.6639], ["O", 0.6862, 0.696, 0.9098], ["Nb", 0.5723, 0.2366, 0.9201], ["O", 0.7428, 0.2134, 0.925], ["Nb", 0.7155, 0.8775, 0.7333], ["Nb", 0.903, 0.4502, 0.7212], ["Nb", 0.0641, 0.3844, 0.9042], ["O", 0.0639, 0.7304, 0.9609], ["O", 0.3144, 0.2095, 0.5431], ["O", 0.1566, 0.4382, 0.4269], ["O", 0.2406, 0.9401, 0.4379], ["O", 0.4973, 0.5086, 0.5145], ["O", 0.0394, 0.6963, 0.8837], ["O", 0.7095, 0.3171, 0.6235], ["Nb", 0.0071, 0.944, 0.7184], ["O", 0.4479, 0.8647, 0.6261], ["O", 0.6635, 0.1685, 0.6693], ["O", 0.5301, 0.1082, 0.8221], ["O", 0.9286, 0.5315, 0.4241], ["Nb", 0.7656, 0.5147, 0.4251], ["O", 0.2008, 0.2995, 0.9243], ["O", 0.0258, 0.5102, 0.9333], ["O", 0.5125, 0.1199, 0.8902], ["O", 0.6263, 0.1335, 0.3955], ["Nb", 0.0779, 0.6645, 0.7714], ["O", 0.5838, 0.4207, 0.6781], ["O", 0.0757, 0.5704, 0.6249], ["O", 0.2403, 0.6674, 0.7571], ["O", 0.4147, 0.2082, 0.6721], ["Nb", 0.2212, 0.1172, 0.7717], ["O", 0.9839, 0.2753, 0.9373], ["O", 0.2379, 0.5496, 0.961], ["O", 0.3326, 0.7382, 0.4171], ["O", 0.4004, 0.8204, 0.9789], ["O", 0.0365, 0.4483, 0.6868], ["Nb", 0.2854, 0.0421, 0.5283], ["Nb", 0.332, 0.445, 0.9286], ["O", 0.9718, 0.2034, 0.8063], ["Nb", 0.6103, 0.9681, 0.8247], ["O", 0.6779, 0.5464, 0.467], ["Nb", 0.3218, 0.2632, 0.5898], ["O", 0.0925, 0.5109, 0.7939], ["O", 0.5327, 0.2001, 0.9655], ["O", 0.7674, 0.0653, 0.8127], ["Nb", 0.8611, 0.9079, 0.6433], ["O", 0.1977, 0.9647, 0.5632], ["O", 0.1767, 0.2745, 0.666], ["O", 0.0129, 0.0414, 0.4215], ["O", 0.4312, 0.3252, 0.9106], ["O", 0.0728, 0.8163, 0.738], ["O", 0.0768, 0.3598, 0.8518], ["O", 0.4724, 0.2919, 0.6079], ["O", 0.3641, 0.9466, 0.4973], ["O", 0.2701, 0.7431, 0.9157], ["O", 0.1296, 0.1441, 0.9741], ["O", 0.0157, 0.8596, 0.6695], ["O", 0.4886, 0.7491, 0.4743], ["O", 0.1744, 0.6938, 0.6779], ["O", 0.4074, 0.0139, 0.5727], ["O", 0.8039, 0.7855, 0.8347], ["Nb", 0.1545, 0.0748, 0.4426], ["O", 0.3001, 0.1196, 0.7287], ["O", 0.3142, 0.9798, 0.893], ["Nb", 0.7001, 0.8753, 0.9127], ["O", 0.7063, 0.8615, 0.6419], ["O", 0.9616, 0.3184, 0.6269], ["O", 0.7439, 0.3625, 0.4104], ["O", 0.8142, 0.5508, 0.672], ["O", 0.2155, 0.3775, 0.603], ["O", 0.1582, 0.6228, 0.3945], ["O", 0.302, 0.0509, 0.8078], ["Nb", 0.2555, 0.1342, 0.6779], ["O", 0.1975, 0.2763, 0.7846], ["Nb", 0.3069, 0.9543, 0.606], ["O", 0.2106, 0.4998, 0.8961], ["Nb", 0.3929, 0.8544, 0.448], ["O", 0.867, 0.0705, 0.633], ["O", 0.7665, 0.513, 0.958], ["O", 0.5191, 0.8534, 0.9154], ["O", 0.6401, 0.8973, 0.7769], ["O", 0.5835, 0.6446, 0.9783], ["O", 0.9598, 0.598, 0.7407], ["Nb", 0.0867, 0.7339, 0.6356], ["O", 0.3528, 0.3967, 0.3897], ["O", 0.8653, 0.8537, 0.9841], ["O", 0.7398, 0.4821, 0.7334], ["O", 0.6436, 0.4041, 0.9179], ["O", 0.6991, 0.9715, 0.9509], ["O", 0.2625, 0.1343, 0.615], ["O", 0.8732, 0.9586, 0.7566], ["Nb", 0.6766, 0.5614, 0.6928], ["Nb", 0.5091, 0.5782, 0.4741], ["Nb", 0.302, 0.6764, 0.7095], ["Nb", 0.3906, 0.07, 0.8559], ["O", 0.3664, 0.5423, 0.7008], ["O", 0.2267, 0.1876, 0.4169], ["O", 0.4842, 0.9432, 0.4193], ["O", 0.4735, 0.9053, 0.8416], ["O", 0.8659, 0.8554, 0.9011], ["O", 0.3252, 0.5593, 0.468], ["O", 0.6029, 0.9322, 0.7019], ["O", 0.4194, 0.7906, 0.6985], ["O", 0.8529, 0.3031, 0.6911], ["O", 0.373, 0.3841, 0.9799], ["Nb", 0.0874, 0.4036, 0.6417], ["O", 0.2835, 0.1795, 0.871], ["O", 0.0789, 0.0377, 0.7654], ["O", 0.4832, 0.5273, 0.4219], ["O", 0.8895, 0.3988, 0.8914], ["O", 0.0998, 0.0625, 0.6963], ["O", 0.9849, 0.9624, 0.838], ["O", 0.9555, 0.3684, 0.7597], ["Nb", 0.1273, 0.6506, 0.9238], ["Nb", 0.6209, 0.5762, 0.9355], ["Nb", 0.9183, 0.0488, 0.8013], ["O", 0.9406, 0.7978, 0.6132], ["Nb", 0.8184, 0.3585, 0.934], ["Nb", 0.0622, 0.3512, 0.8033], ["O", 0.8719, 0.3453, 0.9853]]}, "definitions": "The barrier for holes is the channel's valence edge less the insulator's, and that for electrons is the insulator's conduction edge less the channel's. By our own rule, the glass's valence edge passes over one filled level for every 20 anions, which in oxides usually puts it 0.2 to 0.7 eV under the highest, and with nitrogen can put it further. Its conduction edge passes over up to as many empty levels that are spread over fewer than ten atoms.", "run_times": ["r²SCAN and HSE06 on the channel's crystal in our DFT code (8 atoms): 41 s on 16 vCPUs (AMD EPYC).", "melt, quench and vibrations of the glass with PET-MAD, 6 runs (98 atoms): 1,696 to 1,790 s each on 4 vCPUs (Intel Xeon).", "r²SCAN relaxation of the glass in our DFT code, 6 runs (98 atoms): 217 to 749 s each on 16 vCPUs (AMD EPYC, Intel Xeon).", "levels of the glass in our DFT code, once with HSE06 and twice with dielectric-dependent PBE0, 6 runs (98 atoms): 242 to 459 s each on 16 vCPUs (AMD EPYC).", "melt and quench of the insulator on the channel with PET-MAD, 10 runs (226 atoms): 502 to 2,036 s each on 16 vCPUs (AMD EPYC, Intel Xeon).", "r²SCAN relaxation of the stack in our DFT code, 10 runs (226 atoms): 325 to 538 s each on 16 vCPUs (AMD EPYC, Intel Xeon)."]}